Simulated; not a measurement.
{"formula": "Sc2SeS", "space_group": "R3m", "property": "optical response and colour of a metal", "method": {"name": "r²SCAN", "program": "dft", "known_error": "In our tests on 21 metals, its reflectance near 633 nm missed the measured one by 4 percentage points in the median, but by 19 to 28 in copper, TiN and AuAl₂, and in an earlier test by 38 in VN."}, "notes": ["The spectrum is that of independent particles, without local fields or spin–orbit coupling. The free electrons' damping isn't calculated, but taken as 0.1 eV. The transitions between bands are smeared by 0.1 eV, and their lifetimes, which would smooth peaks and dips, are left out.", "A reflectance is a flat surface's at normal incidence, and the colour is that of its mirror reflection in daylight. They and ε are means over polarisations. The film is free-standing and has that mean ε, and the sunlight is AM1.5G. The sphere is far smaller than the wavelength, and a value for a range is a mean over photon energy. The dip is the lowest clear local minimum from 390 to 750 nm, and its place is only rough."], "caution": "Some of these results are doubtful; see the notes after them.", "values": {"unscreened_plasma_energy_of_free_electrons_eV": null, "polarisation_of_plasmon_and_onset": "none, as they are those of the mean ε", "lowest_plasmon_eV": null, "interband_onset_eV": null, "reflectance_percent": {"450 nm": 20, "550 nm": 40, "633 nm": 56, "650 nm": 59}, "permittivity_at_633_nm": {"ε1": -5.5, "ε2": 8.7}, "dip_in_reflectance": {"wavelength_nm": 430, "reflectance_percent": 18}, "interband_ε2": {"0.5 eV": 64, "0.75 eV": 54, "1 eV": 33, "1.25 eV": 22, "1.5 eV": 19, "2 eV": 8.0, "3 eV": 3.6, "5 eV": 6.3}, "plasmonic_quality_−ε1/ε2_at_633_nm": 0.63, "colour_CIELAB": {"L*": 71, "a*": 6, "b*": 29, "C*": 30}, "sunlight_absorbed_by_an_opaque_piece_percent": 49, "daylight_through_a_10_nm_film_percent": 54, "width_of_hyperbolic_range_eV": 0.0, "absorption_of_a_small_sphere_in_water_um2_per_um3": {"400 to 700 nm": 28, "700 to 1350 nm": 6.6}, "mean_interband_ε2_from_800_to_2500_nm": 37}, "structure": {"cell": {"a": 3.685, "c": 19.399}, "sites": [["Sc", "3a", 0, 0, 0], ["Sc", "3a", 0, 0, 0.1853], ["Se", "3a", 0, 0, 0.4241], ["S", "3a", 0, 0, 0.5951]], "relaxed_in": "r²SCAN", "starting_structure": "a calculated one from the Alexandria database"}, "ground_state": {"method": "r²SCAN", "program": "dft", "energy_above_hull_meV_per_atom": 39, "magnetic_order": "none"}, "notes_on_the_results": {"notes": ["In this method it is a semimetal, whose few free carriers depend on how the Fermi level is smeared. Their plasma energy comes out about 1.1 eV (1.2 across c and 0.8 along c), which is too rough to count as a value, and the plasmon gets none either.", "Up to 8 eV, the mean ε₂ of the transitions between bands has local peaks of 66 at 0.6 eV and 7.5 at 6.1 eV. It is already over 1 at 0.3 eV, the lowest energy that is looked at, so no onset is given.", "At 633 nm, depending on the polarisation, it reflects 53% across c and 62% along c, a contrast of 9 points.", "Between 0.5 and 5 eV, a small sphere of it in water absorbs with its most prominent peak at 2.50 eV, where its cross-section for each volume is 37 μm² per μm³ and ε is −1.3 + 5.5i for the polarisation that absorbs most. The sphere's plasmon needs ε₁ near −3.5 and a small ε₂.", "From 0.75 eV to 1.65 eV, ε₁ is negative for one polarisation and positive for another, and that is the widest of several such stretches. But to count as hyperbolic it has to be larger in size than ε₂ in both, and no such range is 0.05 eV wide. Within that stretch it comes nearest at 1.44 eV, where ε is −6.8 + 18i across c and 7.9 + 23i along c.", "The remaining notes are on the crystal's structure and ground state.", "The crystal lies 39 meV per atom above another structure of this formula, one built by analogy with a form of Sc₂CSe, in space group P6_3/mmc."]}, "run_times": {"this_property": ["r²SCAN single point with independent-particle optics (4 atoms, 864 k-points, 33 empty bands): 13 min on 4 vCPUs (AMD EPYC)."]}}